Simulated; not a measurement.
{"formula": "Au5Zn", "space_group": "P4/mmm", "property": "relaxed structure and formation energy", "method": {"name": "r²SCAN", "program": "dft", "known_error": "On alloys and other crystals with few anions or none in our tests, it missed measured formation enthalpies by 0.05 eV per atom and volumes by 1.5% on average. Its competing phases and elements may have used any of our builds. Put on one zero, their energies agreed within 0.13 meV per atom in nine of ten, but about one magnetic run in fifty ended in another state."}, "notes": ["A learned potential took the relaxation's first steps, and DFT finished it. No distortion of lower symmetry was looked for, except any that an order of spins or orbitals brings, so the crystal may be unstable against one.", "The values with spin–orbit coupling rest on a further run, with no atom moved. All the others leave it out.", "The hull is built from a list of measured and predicted phases of these elements, in the same method. Most of those were relaxed by a learned potential and then loosely by DFT, which in a few left the potential's cell as it was.", "In our tests the cohesive energies of 22 transition metals missed by 0.4 eV per atom on average, and a compound carries its elements' errors in proportion.", "The states at the Fermi level are averaged over about 0.1 eV.", "A label such as Au1 counts that element's sites, in the structure's order.", "The formation energy is relative to fcc Au and hcp Zn."], "structure": {"cell": {"a": 2.935, "c": 11.788}, "sites": [["Au", "1a", 0, 0, 0], ["Au", "2g", 0, 0, 0.3515], ["Au", "2h", 0.5, 0.5, 0.1732], ["Zn", "1d", 0.5, 0.5, 0.5]], "relaxed_in": "r²SCAN", "before_relaxation": {"source": "a calculated one from the Alexandria database", "space_group": "P4/mmm", "cell": {"a": 2.973, "c": 11.851}, "sites": [["Au", "1a", 0, 0, 0], ["Au", "2g", 0, 0, 0.3508], ["Au", "2h", 0.5, 0.5, 0.1735], ["Zn", "1d", 0.5, 0.5, 0.5]]}}, "values": {"formation_energy_eV_per_atom": -0.083, "energy_above_hull_meV_per_atom": 16, "cohesive_energy_eV_per_atom": 3.18, "band_gap_eV": 0.0, "states_at_fermi_level_per_eV_per_atom": 0.26, "unenhanced_sommerfeld_coefficient_mJ_per_K2_per_mol_of_atoms": 0.62, "density_g_per_cm3": 17.17, "volume_Å3_per_atom": 16.92, "magnetic_order": "none", "formation_energy_with_spin_orbit_eV_per_atom": -0.086, "band_gap_with_spin_orbit_eV": 0.0, "states_at_fermi_level_with_spin_orbit_per_eV_per_atom": 0.27, "dimensions_of_bonding": 3, "is_polar": false, "nearest_neighbours_Å": {"Au–Zn": 2.72, "Au–Au": 2.91}, "neighbours": {"Au1": "12 Au (8 at 2.91 and 4 at 2.93 Å) [cuboctahedron]", "Au2": "4 Zn at 2.72 Å and 8 Au (4 at 2.93 and 4 at 2.95 Å) [cuboctahedron]", "Au3": "12 Au (4 at 2.91, 4 at 2.93 and 4 at 2.95 Å) [cuboctahedron]", "Zn": "8 Au at 2.72 Å and 4 Zn at 2.93 Å [cuboctahedron]"}, "lowest_mixture_of_other_formulas": [{"formula": "Au3Zn", "space_group": "Cmce", "share_of_atoms": 0.667, "formation_energy_eV_per_atom": -0.149, "structure_is_from": "the Materials Project"}, {"formula": "Au", "share_of_atoms": 0.333}], "energy_above_that_mixture_meV_per_atom": 16}, "notes_on_the_results": {"notes": ["Another structure of this formula, one from Alexandria in space group Cmmm, lies 6 meV per atom below the crystal. That structure has a formation energy of −0.089 eV per atom and 17.0 Å³ per atom, and is listed with 6 atoms in its primitive cell. On its own mesh of k-points, that structure's gap is zero in r²SCAN.", "No lower state came from starting with parallel spins."]}, "run_times": {"relaxation_and_ground_state": ["The learned potential PET-MAD, first guess at the structure, which DFT may not use (6 atoms): 12 s on 4 vCPUs (AMD EPYC).", "r²SCAN single point, 5 runs (6 atoms): from 6 s (288 k-points, light settings) to 9 s (288 k-points, spin-polarised, light settings) on 4 vCPUs (AMD EPYC), summing to 40 s.", "r²SCAN relaxation (6 atoms, 392 k-points, 6 steps): 13 s on 4 vCPUs (AMD EPYC).", "r²SCAN single point with band energies (6 atoms, 484 k-points, bands at 207 k-points): 19 s on 4 vCPUs (AMD EPYC).", "r²SCAN single point with density of states (6 atoms, 200 k-points, 1,600-point k-mesh for the density of states): 11 s on 4 vCPUs (AMD EPYC).", "r²SCAN+SOC single point with density of states (6 atoms, 200 k-points, 1,600-point k-mesh for the density of states): 9 s on 16 vCPUs (AMD EPYC).", "Together these used 8.7 vCPU-minutes."]}}